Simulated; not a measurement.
{"what": "Modifying a surface, as before an etch: added Cl, on bare In₀.₅Ga₀.₅As(110)", "coverage": "6 Cl atoms in the cell, which is 4.1 per nm², or 1 for each (1×1) cell of the unreconstructed face", "series": "The coverage changes, through 2, 4, 6, 8, 12, 16, 18 and 24 in the cell.", "method": "Plane-wave PAW DFT in our DFT code, with a smooth cutoff centred on 570 eV, a Γ-centred 3×3 mesh, a dipole correction, and Gaussian smearing of 0.02 eV, extrapolated to zero. Slabs and gases were relaxed in r²SCAN+rVV10. RPBE, rev-vdW-DF2 and HSE06 are single points on the r²SCAN+rVV10 structures and lattice, and of those only rev-vdW-DF2 has dispersion. The cell keeps the untreated lattice, so a modified layer can be strained. Energies have no zero-point, thermal or spin–orbit terms, and none is a barrier. Each slab's energy had a search for lower electronic states, spin-polarised ones included (a lighter one in HSE06). Each gas is the lowest of a few shapes, in each functional's own lowest spin, which needn't be the measured ground state.", "starting_surface": "Ga₁₅In₁₅As₃₀, over 145.8 Å². The slab was cut from the bulk crystal, with 5 atomic layers and a bare, relaxed back. The lowest 2 are held. The alloy is modelled as ordered, with alternate cube planes of In and Ga, so that the two alternate along the face's chains.", "search": "Basin hopping with short anneals, on the learned potentials PET-MAD-XS and PET-MAD-S (1.6), which have no spin, tried 6,051 structures, with the added atoms on the surface, in its bonds and beneath it. From the lowest, 400 more were tried on another learned potential. The lowest structures at a neighbouring coverage (after a further search) were also tried here, first on a learned potential. The structure shown was missed by this coverage's own search, and found by a further search from a neighbouring coverage's lowest. The surface's own atoms could move, but none was added or lost. A structure didn't count if a molecule had come off, if two like added atoms had bonded, if one lay among the held atoms, or if it stood over 6 Å above the starting top. DFT calculated 21 of them and relaxed 16, with PET-MAD-S choosing the optimiser's steps. The lowest in this cell needn't be the real surface's form, nor one that it can reach.", "known_errors": "This kind's check against measurements passed for structures, and missed for energies and levels. In r²SCAN+rVV10, 25 bond lengths of adatoms on metals, Si and Ge were off by a mean 1.3% (0.03 Å), and the commonest site was right in all 30 layers, though for I on Ni(100) the lowest structure was a rebuilt one, and not the measured overlayer. It overbound H, O, Cl and I on metals by a mean 12% of the bond to the free atom (0.41 eV in 14 cases, against a mark of 8%), and by 28% in the four with a halogen. On those 14, rev-vdW-DF2 erred by 12% and RPBE by 5%. They take the lowest calculated coverage, which can be below the measured one. In r²SCAN+rVV10, eight changes of a work function, ionisation energy or electron affinity were off by a mean 38% (0.51 eV, against a mark of 25%), and 11 of 12 measured signs were right. The largest error was 87% (2.6 eV), for O on diamond, where the search found a rebuilt layer that the real surface needn't have. No binding energy was checked on a semiconductor. Against nine measured enthalpies of reactions among main-group gases, the bare electronic energies were off by a mean 2% (0.16 eV) in r²SCAN+rVV10, 8% in RPBE, 5% in rev-vdW-DF2 and 2% in HSE06. Against four of tungsten's fluorides, which also lack spin–orbit coupling, r²SCAN+rVV10 overbound by a mean 7% (0.9 eV). Removal energies haven't been checked against measurements, and aren't etch rates. They can jump by several eV between coverages, with how well the hole heals. Of about 1,600 whose remaining atoms another calculation also reached, a fifth were over 10% lower with the rest in its lowest known form. RPBE's removal energies can be far below the others'. In one test each on Si, TiN and HfO₂, relaxing the slabs in RPBE at its own volume raised them by 1, 5 and 19% (up to 0.65 eV), which closed under a fifth of that difference. A second search, twice as hard and from another seed, ended over 0.05 eV a cell above or below the first in 3 of 78 plain overlayers, and in 33 of 76 rebuilt layers. Those 33 differed by a median 3% of the mean reaction energy (0.04 eV), and four by over 10%. On the same structures and one k-point, VASP differed from our DFT code by a mean 0.7% in both 173 reaction energies (0.01 eV) and 100 removal energies (0.03 eV). Lower structures can still have been missed. A rebuilt layer's shift of levels depends on the structure that its search ended in, which all the methods share. In 76 such layers a second search moved it by a mean 22% (0.24 eV) in r²SCAN+rVV10, and by up to 2 eV, with a change of sign. It moved 78 plain overlayers' shifts by a mean 4%, and seven of those by 0.05 to 0.5 eV.", "lowest_structure_in_r²SCAN+rVV10": "Back bonds broken in the cell: 5. Added atoms that lie beneath a neighbour: 0. Atoms other than H, N, O, S and halogens that lie over 1.2 Å from the starting places that they best match: 1 As (up to 3.7 Å) and 1 In (up to 7.3 Å; 1 lifted by over 1.5 Å, and at most 2.2). New bonds among the surface's own atoms: 2 As–As and 1 As–In.", "reaction_energies_eV (negative is downhill)": [{"reaction": "1/2 Cl₂(g) → Cl(surface)", "mean_from_the_starting_surface": {"r²SCAN+rVV10": -1.92, "RPBE": -1.49, "rev-vdW-DF2": -1.75, "HSE06": -1.67}, "methods_on_its_sign": "they agree", "mean_from_4_to_6_in_the_cell": {"r²SCAN+rVV10": -1.71, "RPBE": -1.31, "rev-vdW-DF2": -1.59, "HSE06": -1.39}}, {"reaction": "Cl(g) → Cl(surface)", "mean_from_the_starting_surface": {"r²SCAN+rVV10": -3.23, "RPBE": -2.78, "rev-vdW-DF2": -3.16, "HSE06": -2.97}, "methods_on_its_sign": "they agree"}, {"reaction": "HCl(g) → Cl(surface) + 1/2 H₂(g)", "mean_from_the_starting_surface": {"r²SCAN+rVV10": -0.96, "RPBE": -0.58, "rev-vdW-DF2": -0.89, "HSE06": -0.69}, "methods_on_its_sign": "they agree"}], "taking_off_an_atom": {"about": "The energy to take one atom of the surface into the gas, alone or with ligands from within 5 Å. PET-MAD-S ranked up to 12 unlike atoms that have enough within that reach, mostly with only their own and the nearest others, and DFT relaxed what the easiest of those left behind. That had no further search, so each value is an upper bound on its reaction's energy in this cell. A lone atom was taken from a modified site. Bonds and moves are net changes, since a like atom can drop into the hole. Only these products were tried.", "from_this_surface": [{"leaves_as": "InCl(g)", "its_unpaired_electrons_in_r²SCAN+rVV10": 0, "energy_eV": {"r²SCAN+rVV10": 2.67, "RPBE": 1.41, "rev-vdW-DF2": 2.0, "HSE06": 2.12}, "methods_on_the_sign": "they agree", "bonds_cut": {"As–In": 1, "In–Cl": 2}, "net_bonds_gained_by_the_rest": {"As–Cl": 1, "In–Cl": -1}, "its_ligands": "It had 1 of its 1 ligand already.", "atoms_tried": 4, "largest_move_of_the_rest_Å": 2.32}, {"leaves_as": "InCl₃(g)", "its_unpaired_electrons_in_r²SCAN+rVV10": 0, "energy_eV": {"r²SCAN+rVV10": 3.11, "RPBE": 1.65, "rev-vdW-DF2": 2.7, "HSE06": 2.37}, "methods_on_the_sign": "they agree", "bonds_cut": {"As–In": 1, "Ga–Cl": 1, "In–Cl": 1}, "its_ligands": "It had 3 of its 3 ligands already.", "atoms_tried": 2, "largest_move_of_the_rest_Å": 0.5}, {"leaves_as": "GaCl₃(g)", "its_unpaired_electrons_in_r²SCAN+rVV10": 0, "energy_eV": {"r²SCAN+rVV10": 3.87, "RPBE": 2.01, "rev-vdW-DF2": 3.27, "HSE06": 2.89}, "methods_on_the_sign": "they agree", "bonds_cut": {"As–Ga": 2, "Ga–Cl": 1, "In–Cl": 4}, "net_bonds_gained_by_the_rest": {"As–As": 1, "As–Cl": 1, "In–In": 1}, "its_ligands": "It had 2 of its 3 ligands, but by the net change it left 1 of those behind, and took 2 from other atoms.", "atoms_tried": 2, "largest_move_of_the_rest_Å": 1.98}, {"leaves_as": "AsCl₃(g)", "its_unpaired_electrons_in_r²SCAN+rVV10": 0, "energy_eV": {"r²SCAN+rVV10": 4.71, "RPBE": 2.91, "rev-vdW-DF2": 4.05, "HSE06": 3.84}, "methods_on_the_sign": "they agree", "bonds_cut": {"As–As": 2, "In–Cl": 1, "Ga–Cl": 3}, "its_ligands": "It had none of its 3 ligands, and took 3 from other atoms.", "atoms_tried": 5, "largest_move_of_the_rest_Å": 0.78, "with_the_rest_in_its_lowest_known_form": {"about": "Another calculation reached a lower structure of the remaining atoms, by taking AsCl₃ off the surface with added Cl (6 in the cell), in another structure of that surface. Getting there from this one may take several hops, which weren't calculated.", "energy_eV": {"r²SCAN+rVV10": 3.69, "RPBE": 1.92, "rev-vdW-DF2": 2.85, "HSE06": 2.88}}}], "from_the_starting_surface": [{"leaves_as": "In(g)", "its_unpaired_electrons_in_r²SCAN+rVV10": 1, "energy_eV": {"r²SCAN+rVV10": 4.52, "RPBE": 3.35, "rev-vdW-DF2": 3.91, "HSE06": 4.22}, "methods_on_the_sign": "they agree", "bonds_cut": {"As–In": 3}, "net_bonds_gained_by_the_rest": {"As–As": 1}, "atoms_tried": 2, "largest_move_of_the_rest_Å": 1.39}]}, "the_modified_layer": {"about": "All in r²SCAN+rVV10, as means over each group. For the surface's own atoms, two numbers are the values before and after the modification. Bonds are judged by distance. A back bond joins two of the starting surface's atoms, other than H and terminal groups, and counts as broken once it's 25% longer or another atom has gone into it. ICOHP (more negative for a stronger covalent bond, and not a bond energy) and the bond order ICOBI come from our DFT code's own, still provisional projection, and compare only between bonds of the same elements. Bader's charges are left out where their basins are in doubt. Löwdin's depend on the projection, and show only trends.", "added_atoms": [{"atoms": "2 Cl, bonded to 1 Ga and 1 In", "height_over_those_Å": 0.94, "Bader_charge_e": -0.61, "Löwdin_charge_e": -0.19, "Cl–In": {"length_Å": 2.576, "range_Å": [2.55, 2.6], "ICOHP_eV": -3.4, "ICOBI": 0.5}, "Cl–Ga": {"length_Å": 2.371, "range_Å": [2.34, 2.4], "ICOHP_eV": -4.3, "ICOBI": 0.58}}, {"atoms": "2 Cl, bonded to 1 Ga", "height_over_those_Å": 1.72, "Bader_charge_e": -0.62, "Löwdin_charge_e": -0.28, "Cl–Ga": {"length_Å": 2.187, "ICOHP_eV": -6.33, "ICOBI": 0.86}}, {"atoms": "1 Cl, bonded to 2 In", "height_over_those_Å": 1.01, "Bader_charge_e": -0.62, "Löwdin_charge_e": -0.23, "Cl–In": {"length_Å": 2.552, "range_Å": [2.49, 2.61], "ICOHP_eV": -3.62, "ICOBI": 0.52}}, {"atoms": "1 Cl, bonded to 1 In", "height_over_those_Å": 2.18, "Bader_charge_e": -0.56, "Löwdin_charge_e": -0.29, "Cl–In": {"length_Å": 2.314, "ICOHP_eV": -6.04, "ICOBI": 0.92}}], "lowest_and_highest_added_atom_over_the_starting_top_Å": [-0.61, 3.69], "mean_distance_to_the_nearest_like_added_atom_Å": {"Cl": 3.87}, "the_surface's_atoms": [{"atoms": "2 Ga, bonded to 1 Cl of the added atoms", "rise_Å": 0.45, "Bader_charge_e": [0.67, 0.96], "change_of_Löwdin_charge_e": 0.03, "back_bonds_an_atom": {"before": 3.0, "kept": 3.0}, "kept_back_bonds": {"to": "As", "length_Å": [2.428, 2.504], "ICOHP_eV": [-5.44, -4.6], "ICOBI": [0.952, 0.756]}}, {"atoms": "1 Ga, bonded to 2 Cl of the added atoms", "rise_Å": 0.19, "Bader_charge_e": [0.67, 1.0], "change_of_Löwdin_charge_e": 0.11, "back_bonds_an_atom": {"before": 3.0, "kept": 2.0, "broken": 1.0}, "kept_back_bonds": {"to": "As", "length_Å": [2.429, 2.411], "ICOHP_eV": [-5.35, -5.43], "ICOBI": [0.921, 0.904]}}, {"atoms": "2 In, bonded to 1 Cl of the added atoms", "rise_Å": 0.02, "Bader_charge_e": [0.77, 0.92], "change_of_Löwdin_charge_e": 0.07, "back_bonds_an_atom": {"before": 3.5, "kept": 3.0, "broken": 0.5}, "kept_back_bonds": {"to": "As", "length_Å": [2.618, 2.609], "ICOHP_eV": [-4.43, -4.45], "ICOBI": [0.814, 0.81]}}, {"atoms": "1 lifted In, bonded to 3 Cl of the added atoms", "rise_Å": 2.23, "Bader_charge_e": [0.74, 1.37], "change_of_Löwdin_charge_e": 0.32, "back_bonds_an_atom": {"before": 3.0, "kept": 0.0, "broken": 3.0, "new": {"As": 1.0}}}], "broken_back_bonds_in_the_cell": 5}, "levels_eV": {"about": "The edges are the highest filled and lowest empty levels on the mesh, from the vacuum over the top face. The whole slab's are often states of its untreated back, so the upper half's take only levels with a third or more of their weight above about the starting slab's middle, and can jump by 1 eV or more as a level crosses that share. They are a thin slab's, which may be surface states, and aren't the bulk's ionisation energy or electron affinity.", "edges": {"r²SCAN+rVV10": {"before": {"whole_slab": [-5.14, -4.0], "upper_half": [-5.14, -4.0]}, "after": {"whole_slab": [-6.34, -5.75], "upper_half": [-6.5, -5.75]}}, "HSE06": {"before": {"whole_slab": [-5.28, -3.83], "upper_half": [-5.28, -3.83]}, "after": {"whole_slab": [-6.54, -5.57], "upper_half": [-6.54, -5.57]}}}, "rise_of_the_vacuum_level_over_the_held_atoms'_potential": {"r²SCAN+rVV10": 1.14, "RPBE": 1.16, "rev-vdW-DF2": 1.13, "HSE06": 1.21}}, "other_structures": {"others_that_r²SCAN+rVV10_relaxed_to_within_0.01_to_0.2_eV_a_cell": 4, "some_with_other_sites_or_bonds (which needn't be the next lowest)": [{"r²SCAN+rVV10_energy_above_this_one_eV_a_cell": 0.08, "added_atoms": "2 Cl bonded to 1 Ga and 1 In; 2 Cl bonded to 1 In; 1 Cl bonded to 1 As; 1 Cl bonded to 1 Ga. Broken bonds of the surface's own: 4. New ones: 3."}, {"r²SCAN+rVV10_energy_above_this_one_eV_a_cell": 0.1, "added_atoms": "2 Cl bonded to 1 Ga; 2 Cl bonded to 1 Ga and 1 In; 1 Cl bonded to 1 Ga and 2 In, with at least one of those over 0.6 Å above it; 1 Cl bonded to 1 In. Broken bonds of the surface's own: 7. New ones: 5."}, {"r²SCAN+rVV10_energy_above_this_one_eV_a_cell": 2.31, "added_atoms": "2 Cl bonded to 1 As; 2 Cl bonded to 1 Ga; 2 Cl bonded to 1 In. Broken bonds of the surface's own: 0."}]}, "structure": {"about": "Relaxed in r²SCAN+rVV10, in Cartesian Å, and without its 36 deepest atoms.", "cell": [[10.16, 0.0, 0.0], [-0.061, 14.347, 0.0], [0.0, 0.0, 28.0]], "added": ["Cl 2.68 8.04 14.66", "Cl 5.82 8.42 12.51", "Cl 5.98 1.21 12.36", "Cl 2.91 10.95 12.31", "Cl 9.84 5.72 12.24", "Cl 2.69 13.85 10.36"], "others": ["In 3.33 8.44 12.48", "As 9.51 9.38 11.07", "As 6.27 4.69 11.04", "As 6.17 12.16 10.82", "As 9.37 2.27 10.63", "Ga 6.72 2.31 10.62", "As 9.19 14.32 10.61", "Ga -0.02 7.08 10.54", "In 6.98 9.67 10.53", "As 2.52 7.15 10.41", "In 3.81 4.86 10.35", "Ga 3.86 11.76 10.33", "In -0.02 10.56 8.84", "In 6.80 5.81 8.69", "As 6.08 1.00 8.63", "Ga 6.78 12.98 8.60", "As 9.42 5.75 8.60", "As 2.63 10.57 8.59", "Ga -0.01 3.40 8.57", "As 2.49 3.50 8.56", "As 9.34 13.15 8.52", "As 5.97 8.31 8.51", "Ga 3.52 8.28 8.45", "In 3.51 1.10 8.45"]}, "second_code": {"method": "r²SCAN+rVV10 single points on the same structures, in our DFT code and in VASP (600 eV), in eV. Both use one k-point, so they compare the codes and aren't converged values.", "1/2 Cl₂(g) → Cl(surface)": {"our DFT code": -1.92, "VASP": -1.92}, "taking off InCl₃(g)": {"our DFT code": 3.1, "VASP": 3.1}}, "run_times": ["r²SCAN+rVV10 relaxation of the starting surface in our DFT code, with other functionals' single points (60 atoms): 1,333 s on 16 vCPUs (Intel Xeon).", "r²SCAN+rVV10 relaxations of a gas in our DFT code, with other functionals' single points, 9 runs (1 to 4 atoms): 29 to 690 s each on 8 vCPUs (AMD EPYC, Intel Xeon).", "relaxations with the treatment undone, on the learned potential PET-MAD-S (1.6): 36 s on 16 vCPUs (Intel Xeon Platinum 8259CL).", "r²SCAN+rVV10 relaxations of the surfaces that products leave behind, in our DFT code, with other functionals' single points (59 atoms): 1,832 s on 16 vCPUs (AMD EPYC).", "HSE06 single points in our DFT code, from r²SCAN+rVV10's states (60 atoms): 88 s on one H200.", "basin hopping on the learned potentials PET-MAD-XS and PET-MAD-S (1.6), 3 runs (66 atoms): 555 to 938 s each on 16 vCPUs (AMD EPYC, Intel Xeon).", "relaxations with a learned potential, and not DFT, 3 runs (66 atoms): 2 to 15 s each on one shared H100.", "r²SCAN+rVV10 relaxations of a coverage's candidates in our DFT code, with other functionals' single points, 2 runs (66 atoms): 1,573 to 5,586 s each on 16 vCPUs (AMD EPYC, Intel Xeon 6975P-C).", "r²SCAN+rVV10 relaxations of the surfaces that products leave behind, in our DFT code, with other functionals' single points, 2 runs (64 atoms): 2,893 to 8,960 s each on 32 vCPUs (AMD EPYC 9755).", "HSE06 single points in our DFT code, from r²SCAN+rVV10's states (66 atoms): 231 s on one H100.", "single point with r²SCAN+rVV10 in our DFT code, 3 runs (60 to 66 atoms): 174 to 239 s each on 16 vCPUs (AMD EPYC 9755)."]}